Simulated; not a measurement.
{"formula": "SnP2S6", "space_group": "R3", "property": "relaxed structure and ground state", "method": {"name": "r²SCAN+D3", "program": "dft", "in_general": "The crystal is relaxed with density functional theory in a plane-wave PAW code, using r²SCAN+D3, with spin. That is r²SCAN, a meta-GGA functional, with the D3(BJ) correction for dispersion forces. DFT starts from a learned potential's guess (PET-MAD or PET-OMat) where that lies near the starting structure, and from the starting structure too where the guess goes far. A few collinear magnetic orders are tried wherever a moment survives, and the relaxation keeps the starting symmetry unless such an order lowers it. All this is at 0 K, for perfectly ordered crystals, without zero-point energy, spin–orbit coupling or a Hubbard U. D3 adds an attraction between pairs of atoms, whose strength goes by their elements and their numbers of neighbours. It is used with Becke–Johnson damping and without its three-body term. D4 has one, but its pair terms differ too, since they depend on charges and have other fitted numbers. In the binding between layers, chains or molecules, that difference outweighed the triples in about half of 38 crystals that we compared. For some elements the pairs' strength can change abruptly with the number of neighbours, which put steps of up to 75 meV per atom in the energies of their measured crystals as we scaled the cells. Such steps turned up with Cr, Mn, Fe, Co, Ni, Ge, Mo, Tc, Ru, Pd, In, Sn, W, Re, Tl and Pb, though seldom with some of them."}, "notes": ["The dispersion term of r²SCAN+D3 can change abruptly with an atom's number of neighbours. As we scaled measured crystals' cells, this put steps of up to 6 meV per atom in the energies of some with Sn. We didn't check this crystal or its elements' references for such a step. One could make its cell and energy wrong."], "values": {"volume_Å3_per_atom": 22.57, "density_g_per_cm3": 3.05, "formation_energy_eV_per_atom": -0.373, "band_gap_eV": 1.59, "least_direct_gap_eV": 1.75, "magnetic_order": "none"}, "structure": {"cell": {"a": 6.011, "c": 19.471}, "sites": [["Sn", "3a", 0, 0, 0], ["P", "3a", 0, 0, 0.2757], ["P", "3a", 0, 0, 0.3896], ["S", "9b", 0.0124, 0.3393, 0.0844], ["S", "9b", 0.0134, 0.6763, 0.9148]], "relaxed_in": "r²SCAN+D3", "starting_structure": "a calculated one from the Materials Project", "before_relaxation": {"space_group": "R3", "cell": {"a": 6.059, "c": 20.255}, "sites": [["Sn", "3a", 0, 0, 0], ["P", "3a", 0, 0, 0.2782], ["P", "3a", 0, 0, 0.3877], ["S", "9b", 0.0183, 0.3397, 0.0816], ["S", "9b", 0.0191, 0.6808, 0.9179]]}}, "notes_on_the_results": {"notes": ["Relaxed SnP₂S₆: space group R3, 9 atoms in the primitive cell, 22.57 Å³ per atom, 3.05 g/cm³", "Neighbours: Sn has 6 S at 2.59 Å [SnS₆ octahedron, angles 83 to 98°]. P1 has 3 S at 2.03 Å and 1 P at 2.22 Å. P2 has 3 S at 2.02 Å and 1 P at 2.22 Å. S1 has 1 P at 2.02 Å and 1 Sn at 2.59 Å (P–S–Sn 103°). S2 has 1 P at 2.03 Å and 1 Sn at 2.59 Å (P–S–Sn 104°).", "The strongest bonds, judged by their lengths, form layers, and the shortest contact between those is S–S at 3.75 Å.", "Formation energy: −0.373 eV per atom, from grey Sn (space group Fd-3m), black P (space group Cmce; measured enthalpies usually start from red P or else from white P, which lies higher) and orthorhombic S₈ (space group Fddd).", "Magnetism: no moments survive from a start with parallel spins.", "Band gap (r²SCAN+D3): 1.59 eV, indirect, from a point near k = (0.68, −0.34, 0.24) to Γ. The least direct gap is 1.75 eV, at a point near k = (0.66, −0.35, 0.21). Here k is in the reciprocal axes of the conventional cell."]}, "run_times": {"this_calculation": ["r²SCAN+D3 single point (9 atoms, 50 k-points, spin-polarised): 6 s on 4 vCPUs (AMD EPYC).", "r²SCAN+D3 relaxation (9 atoms, 50 k-points, 8 steps): 9 s on 4 vCPUs (AMD EPYC).", "r²SCAN+D3 relaxation (9 atoms, 200 k-points, 2 steps): 5 s on 16 vCPUs (AMD EPYC).", "r²SCAN+D3 single point with band energies, 3 runs (9 atoms, 4×4×4 k-mesh): from 7 s (bands at 47 k-points) to 8 s (bands at 64 k-points) on 4 vCPUs (AMD EPYC), summing to 22 s.", "s-dftd3, D3 dispersion energies at several volumes (9 atoms): 1 s on 4 vCPUs (AMD EPYC).", "Together these used 3.9 vCPU-minutes."]}}